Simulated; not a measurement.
{"formula": "MgCd2P2", "space_group": "P-3m1", "property": "effective masses", "method": {"name": "r²SCAN without spin–orbit coupling or phonons, as the bare bands' conductivity masses, averaged over each edge's carriers at 300 K", "program": "The DFT code and BoltzTraP2 26.3.1", "known_error": "In our tests against HSE06 with spin–orbit coupling, r²SCAN's mean masses were 8% off for the electrons of 12 semiconductors and 13% off for the holes of nine, which were mostly too light."}, "notes": ["A carrier's mass is the harmonic mean over directions.", "The distance to the next band is the least at one k-point, among the states within 0.1 eV of the edge.", "Coordinates of k are in the reciprocal axes of the conventional cell."], "structure": {"cell": {"a": 4.182, "c": 6.8}, "sites": [["Mg", "1a", 0, 0, 0], ["Cd", "2d", "1/3", "2/3", 0.3637], ["P", "2d", "1/3", "2/3", 0.7808]], "relaxed_in": "r²SCAN", "starting_structure": "a calculated one from the Open Quantum Materials Database"}, "values": {"electron_mass_mₑ": 0.23, "electron_density_of_states_mass_mₑ": 0.81, "effective_density_of_conduction_states_at_300_K_per_cm3": 1.8e+19, "conduction_bottom_at": "near k = (0.43, 0, 0.33)", "distance_to_the_next_conduction_band_eV": 1.36, "hole_mass_mₑ": 0.55, "hole_masses_by_direction_mₑ": {"in the ab plane": 0.98, "along c": 0.29}, "hole_density_of_states_mass_mₑ": 1.6, "effective_density_of_valence_states_at_300_K_per_cm3": 5.1e+19, "valence_top_at": "near k = (0.06, 0.04, 0.01)", "distance_to_the_next_valence_band_eV": 0.0}, "ground_state": {"method": "r²SCAN", "program": "dft", "energy_above_hull_meV_per_atom": 59, "magnetic_order": "none"}, "notes_on_the_results": {"notes": ["The remaining notes are on the crystal's structure and ground state.", "At its size, the gap in r²SCAN is typically 20 to 40% too narrow, by our tests, and can be under half the real one."]}, "run_times": {"this_property": ["r²SCAN single point with band energies, 6 runs (5 atoms, 288 k-points): from 7 s (bands at 72 k-points) to 33 s (bands at 251 k-points) on 4 vCPUs (Intel Xeon), summing to 89 s.", "BoltzTraP2, band interpolation and Boltzmann transport (5 atoms, 5 bands, 530 irreducible k-points): 12 s on 4 vCPUs (Intel Xeon).", "Together these used 6.7 vCPU-minutes."]}}